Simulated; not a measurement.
{"formula": "Na3AgIn2", "space_group": "Fd-3m", "property": "plasma frequency and Fermi velocity", "method": {"name": "r²SCAN", "program": "The DFT code and BoltzTraP2 26.3.1", "known_error": "In our tests on 28 metals, its plasma frequencies missed the measured ones by 13% in the median and were mostly too high, most of all in the magnets Fe and FeSn, at 1.7 and 2.6 times the measured."}, "notes": ["BoltzTraP2 interpolated the bands from 220 irreducible k-points. The sums over the Fermi surface are at 300 K, without spin–orbit coupling. The plasma frequency is Drude's, unscreened. All electrons are taken to have one mean free path λ, which isn't calculated. Correlations that make electrons heavier are left out."], "structure": {"origin_choice": 2, "cell": {"a": 13.656}, "sites": [["Na", "48f", 0.42, 0.125, 0.125], ["Ag", "16c", 0, 0, 0], ["In", "32e", 0.2072, 0.2072, 0.2072]], "relaxed_in": "r²SCAN", "starting_structure": "a measured one from the Crystallography Open Database"}, "values": {"plasma_frequency_eV": 2.5, "rms_fermi_velocity_1e5_m_per_s": 3.82, "resistivity_times_mean_free_path_1e-16_ohm_m2": 33.7}, "ground_state": {"method": "r²SCAN", "program": "dft", "energy_above_hull_meV_per_atom": 0, "magnetic_order": "none"}, "notes_on_the_results": {"notes": ["On their own k-mesh, these sums have 0.44 states per eV and atom at the Fermi level."]}, "run_times": {"this_property": ["r²SCAN single point with band energies, 9 runs (24 atoms, 4×4×4 k-mesh): from 10 s (bands at 10 k-points) to 72 s (bands at 320 k-points) on 16 vCPUs (AMD EPYC), summing to 6.0 min.", "BoltzTraP2, band interpolation and Boltzmann transport, 5 runs (24 atoms, 6 bands): from 2 s (10 irreducible k-points) to 4 s (220 irreducible k-points) on 4 vCPUs, summing to 15 s.", "Together these used 97 vCPU-minutes."]}}